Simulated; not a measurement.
{"formula": "MgSiF6", "space_group": "P-31c", "property": "orbital make-up of the electronic states", "method": {"name": "r²SCAN, with Löwdin's projections of the states", "program": "our DFT code", "known_error": "In our tests on 61 crystals, our DFT code and VASP agreed within 0.05 eV on a centre and 1 point on a share nine times in ten, but another choice of orbitals often changes a share by 10 to 60% of itself, and typically moves a centre by 0.1 eV, or by 0.3 for an early metal's d and 0.7 for a metal's p."}, "notes": ["Our DFT code projects the states on free atoms' orbitals, made orthogonal by Löwdin's method, and our own script averages over energy, so counts and shares are approximate.", "A shell's centre is the mean energy of the middle 80% of its filled states, over all its element's atoms, and its marks are the means around their 10% and 90% points. Its count includes its share of the bonds, so a formally empty shell has one too.", "What a shell has below the lowest energy that is counted, as in the 2s bands of N, O and F, is left out, so its count can be short.", "Energies are from the valence-band top, and states are counted down to −12 eV. A shell may have gaps between its marks, so its centre is a mean and needn't be a level. Weight in a distant band can pull a mark far out, and the centre too.", "The shares of the highest filled and the lowest empty state are means over any states that are degenerate with them. Those within 0.3 eV can differ, since a flatter band nearby can outweigh that state.", "The remaining notes are on the crystal's structure and ground state.", "The gap of a halide in r²SCAN is typically 25 to 35% too narrow, by our tests."], "caution": "Some of these results are doubtful; see the notes after them.", "structure": {"cell": {"a": 4.737, "c": 8.745}, "sites": [["Mg", "2c", "1/3", "2/3", 0.25], ["Si", "2b", 0, 0, 0], ["F", "12i", 0.0309, 0.3057, 0.112]], "relaxed_in": "r²SCAN", "starting_structure": "a calculated one from the Alexandria database"}, "values": {"filled_shells": {"Si 3p": {"electrons_per_atom": 0.6, "centre_eV": -4.25, "lower_mark_eV": -4.7, "upper_mark_eV": -2.7}, "F 2p": {"electrons_per_atom": 5.7, "centre_eV": -1.94, "lower_mark_eV": -4.7, "upper_mark_eV": -0.2}}, "shares_within_0.3_eV_of_the_valence_band_top_percent": {"F 2p": 100}, "shares_within_0.3_eV_of_the_conduction_band_bottom_percent": {"F 2p": 3, "Si 3p": 1, "the rest": 96}, "shares_of_the_highest_filled_state_percent": {"F 2p": 100}, "shares_of_the_lowest_empty_state_percent": {"F 2p": 2, "the rest": 98}}, "ground_state": {"method": "r²SCAN", "program": "our DFT code", "energy_above_hull_meV_per_atom": 21, "magnetic_order": "none"}, "notes_on_the_results": {"notes": ["The rest of the states lies in shells that aren't named, such as most elements' outer s, or in no orbital, as between the atoms. At the conduction-band bottom it is so large that the named shells are a poor description. Most metals' empty p shells aren't projected on, so their neighbours' counts and shares take in part of that weight.", "The remaining notes are on the crystal's structure and ground state.", "The crystal lies 21 meV per atom above another structure of this formula, one built by analogy with a form of MgSnF₆, in space group R-3."]}, "run_times": {"this_property": ["Our DFT code, r²SCAN single point with density of states (16 atoms, 108 k-points, 1,372-point k-mesh for the density of states): 11 s on 16 vCPUs (AMD EPYC)."]}}